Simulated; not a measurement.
{"formula": "C11H9Cl2N3O", "space_group": "P-1", "property": "spin–orbit splittings at the band edges", "method": {"name": "r²SCAN with spin–orbit coupling", "program": "dft", "known_error": "In our tests on 11 semiconductors with no atom heavier than tellurium, r²SCAN's split-off energies were typically 5% under the measured ones (in Carrier and Wei, arXiv:cond-mat/0403409), while its gaps are usually too narrow, and its spin splittings have had only one test against measurement (Sakano et al., arXiv:1205.3005)."}, "notes": ["The bands, and so the gap, were made self-consistent with spin–orbit coupling, with no atom moved.", "The crystal has an inversion, which with time reversal keeps every level twofold, so no band's spins are split.", "Coordinates of k are in the reciprocal axes of the conventional cell.", "The remaining notes are on the crystal's structure and ground state.", "In a crystal of molecules, the gap in r²SCAN+rVV10 was typically 35 to 45% narrower than by G₀W₀ in our tests."], "structure": {"cell": {"a": 6.926, "b": 8.815, "c": 9.681, "alpha": 73.8, "beta": 86.22, "gamma": 84.65}, "sites": [["C", "2i", 0.0436, 0.2062, 0.1138], ["C", "2i", 0.1152, 0.8419, 0.9342], ["C", "2i", 0.1251, 0.3194, 0.9941], ["C", "2i", 0.1905, 0.6673, 0.4482], ["C", "2i", 0.2032, 0.5459, 0.5752], ["C", "2i", 0.2464, 0.6349, 0.3183], ["C", "2i", 0.2566, 0.9562, 0.8581], ["C", "2i", 0.2551, 0.7631, 0.1781], ["C", "2i", 0.2752, 0.3961, 0.5686], ["C", "2i", 0.3033, 0.4021, 0.9892], ["C", "2i", 0.3277, 0.3766, 0.433], ["H", "2i", 0.0968, 0.1653, 0.2212], ["H", "2i", 0.1536, 0.5663, 0.6774], ["H", "2i", 0.2236, 0.9985, 0.7446], ["H", "2i", 0.2528, 0.0569, 0.9034], ["H", "2i", 0.2875, 0.2982, 0.6652], ["H", "2i", 0.3108, 0.5031, 0.894], ["H", "2i", 0.3095, 0.4418, 0.0859], ["H", "2i", 0.4057, 0.9035, 0.8669], ["H", "2i", 0.4317, 0.3209, 0.9855], ["O", "2i", 0.3752, 0.8598, 0.1547], ["N", "2i", 0.0235, 0.3426, 0.8786], ["N", "2i", 0.1244, 0.7567, 0.0782], ["N", "2i", 0.3135, 0.4903, 0.3117], ["Cl", "2i", 0.0979, 0.8549, 0.4505], ["Cl", "2i", 0.4166, 0.1908, 0.4177]], "relaxed_in": "r²SCAN+rVV10", "starting_structure": "a measured one from the Crystallography Open Database"}, "values": {"r²SCAN_gap_without_the_coupling_eV": 3.48, "r²SCAN_gap_with_the_coupling_eV": 3.48, "valence_top_at": "zone-boundary point k = (0.5, 0, 0.5)", "conduction_bottom_at": "zone-boundary point k = (0.5, 0, 0)", "valence_spin_splitting_meV": 0, "valence_spin_splitting_coefficient_α_eV_Å": 0, "conduction_spin_splitting_meV": 0, "conduction_spin_splitting_coefficient_α_eV_Å": 0}, "ground_state": {"method": "r²SCAN+rVV10", "program": "dft", "energy_above_hull_meV_per_atom": 343, "magnetic_order": "none"}, "notes_on_the_results": {"notes": ["Without the coupling, neither edge is a threefold level that lies clear of the other bands, so no split-off energy is given.", "The remaining notes are on the crystal's structure and ground state.", "Its volume ends 6% smaller than in the measured structure from which it began. The calculation leaves out thermal and zero-point expansion."]}, "run_times": {"this_property": ["r²SCAN single point, 2 runs (52 atoms): 5 s (18 k-points) and 21 s (80 k-points) on 16 vCPUs (AMD EPYC).", "r²SCAN single point with band energies, 3 runs (52 atoms, 18 k-points): from 11 s (bands at 30 k-points) to 23 s (bands at 60 k-points) on 16 vCPUs (AMD EPYC), summing to 56 s.", "r²SCAN+SOC single point with band energies (52 atoms, 18 k-points, with a search for the band edges over many further k-points): 28 s on 16 vCPUs (Intel Xeon).", "Together these used 29 vCPU-minutes."]}}